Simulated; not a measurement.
{"formula": "BaTaNbS6", "space_group": "P3", "property": "electric field gradients and quadrupole couplings", "method": {"name": "r²SCAN+rVV10", "program": "dft", "known_error": "In our tests on 74 crystals, 83 quadrupole couplings of various elements lay typically 10% from the measured ones, and within 25% four times in five, though small ones can be far off."}, "notes": ["The gradients are for atoms at rest. Vzz is the tensor's principal value of largest size. A coupling is the size of eQVzz/h, for the isotope's tabulated quadrupole moment Q (Stone, IAEA, INDC(NDS)-0833, 2021). A site's number counts its element's sites in the structure's order.", "Spin–orbit coupling is left out, which can move the gradients at and beside Ta. In our tests it moved some heavy elements' by next to nothing, and Bi's in Bi₂Se₃ by over half.", "The remaining notes are on the crystal's structure and ground state.", "The gap in r²SCAN+rVV10 is typically 20 to 30% too narrow, by our tests."], "caution": "The crystal's structure or ground state is in some doubt; see the notes after the results.", "values": {"sites": {"Ba": {"Vzz_1e21_V_per_m2": 8.16, "asymmetry": 0.0, "isotope": "137Ba", "quadrupole_coupling_size_MHz": 46.6, "highest_NQR_line_MHz": 23.3}, "Ta": {"Vzz_1e21_V_per_m2": -15.6, "asymmetry": 0.0, "isotope": "181Ta", "quadrupole_coupling_size_MHz": 1195, "highest_NQR_line_MHz": 256}, "Nb": {"Vzz_1e21_V_per_m2": -4.9, "asymmetry": 0.0, "Vzz_axis": "along c", "isotope": "93Nb", "quadrupole_coupling_size_MHz": 37.9, "highest_NQR_line_MHz": 6.32}, "S1": {"Vzz_1e21_V_per_m2": 2.02, "asymmetry": 0.47, "isotope": "33S", "quadrupole_coupling_size_MHz": 3.4, "highest_NQR_line_MHz": 1.76}, "S2": {"Vzz_1e21_V_per_m2": 2.93, "asymmetry": 0.66, "isotope": "33S", "quadrupole_coupling_size_MHz": 4.91, "highest_NQR_line_MHz": 2.63}}}, "structure": {"cell": {"a": 6.335, "c": 6.305}, "sites": [["Ba", "1a", 0, 0, 0], ["Ta", "1b", "1/3", "2/3", 0.3879], ["Nb", "1c", "2/3", "1/3", 0.4125], ["S", "3d", 0.0043, 0.3545, 0.6054], ["S", "3d", 0.478, 0.4741, 0.1413]], "relaxed_in": "r²SCAN+rVV10", "starting_structure": "a calculated one from the Alexandria database"}, "ground_state": {"method": "r²SCAN+rVV10", "program": "dft", "energy_above_hull_meV_per_atom": 69, "magnetic_order": "none"}, "notes_on_the_results": {"notes": ["By Löwdin's projections, Nb's d orbitals hold 3.73 electrons, and dxy + dx²−y² − (dxz + dyz)/2 − dz² is −0.03, with z along the axis of Vzz. These counts move charge from anions to cations, so they compare only between sites with like neighbours, and to about 0.03 electron. A positive imbalance makes Vzz more positive, but uneven p orbitals, which aren't counted, often outweigh it.", "The remaining notes are on the crystal's structure and ground state.", "The crystal's relaxation moved far from the starting structure."]}, "run_times": {"this_property": ["r²SCAN+rVV10 single point with electric field gradients (9 atoms, 180 k-points): 23 s on 4 vCPUs (AMD EPYC).", "r²SCAN+rVV10 single point (9 atoms, 180 k-points): 29 s on 4 vCPUs (AMD EPYC).", "Together these used 3.5 vCPU-minutes."]}}